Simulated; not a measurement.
{"formula": "LiMg2AtO6", "space_group": "R3", "property": "electric field gradients and quadrupole couplings", "method": {"name": "r²SCAN", "program": "dft", "known_error": "In our tests on 74 crystals, 83 quadrupole couplings of various elements lay typically 10% from the measured ones, and within 25% four times in five, though small ones can be far off."}, "notes": ["The gradients are for atoms at rest. Vzz is the tensor's principal value of largest size. A coupling is the size of eQVzz/h, for the isotope's tabulated quadrupole moment Q (Stone, IAEA, INDC(NDS)-0833, 2021). A site's number counts its element's sites in the structure's order.", "Spin–orbit coupling is left out, which can move the gradients at and beside At. In our tests it moved some heavy elements' by next to nothing, and Bi's in Bi₂Se₃ by over half.", "We haven't compared a gradient at At with measurement, so the known error doesn't cover it.", "The remaining notes are on the crystal's structure and ground state.", "Nearly all the compounds of At from which the hull is built are copies of like elements' compounds, so a missing competing phase is likelier than usual.", "Spin–orbit coupling, left out unless a result names it, is strong in At. In our r²SCAN tests it raised four astatides' formation energies by 0.2 eV per At atom, lowered KAtF₄'s by as much, and narrowed the astatides' gaps by up to 0.9 eV.", "The gap in r²SCAN is typically 20 to 30% too narrow, by our tests."], "structure": {"cell": {"a": 5.239, "c": 14.302}, "sites": [["Li", "3a", 0, 0, 0], ["Mg", "3a", 0, 0, 0.2217], ["Mg", "3a", 0, 0, 0.7306], ["At", "3a", 0, 0, 0.5293], ["O", "9b", 0.0175, 0.3263, 0.1265], ["O", "9b", 0.0456, 0.6779, 0.286]], "relaxed_in": "r²SCAN", "starting_structure": "a guess, made by putting other elements into another crystal's structure, with its cell estimated from like compounds, by learned potentials and a fit to DFT's volumes"}, "values": {"sites": {"Li": {"Vzz_1e21_V_per_m2": 0.116, "asymmetry": 0.0, "isotope": "7Li", "quadrupole_coupling_size_MHz": 0.112, "highest_NQR_line_MHz": 0.056}, "Mg1": {"Vzz_1e21_V_per_m2": 0.68, "asymmetry": 0.0, "Vzz_axis": "along c", "isotope": "25Mg", "quadrupole_coupling_size_MHz": 3.26, "highest_NQR_line_MHz": 0.979}, "Mg2": {"Vzz_1e21_V_per_m2": 0.45, "asymmetry": 0.0, "Vzz_axis": "along c", "isotope": "25Mg", "quadrupole_coupling_size_MHz": 2.18, "highest_NQR_line_MHz": 0.654}, "At": {"Vzz_1e21_V_per_m2": -0.107, "asymmetry": 0.0}, "O1": {"Vzz_1e21_V_per_m2": 14.9, "asymmetry": 0.2, "isotope": "17O", "quadrupole_coupling_size_MHz": 9.21, "highest_NQR_line_MHz": 2.74}, "O2": {"Vzz_1e21_V_per_m2": 13.5, "asymmetry": 0.22, "isotope": "17O", "quadrupole_coupling_size_MHz": 8.33, "highest_NQR_line_MHz": 2.47}}}, "ground_state": {"method": "r²SCAN", "program": "dft", "energy_above_hull_meV_per_atom": 80, "magnetic_order": "none"}, "run_times": {"this_property": ["r²SCAN single point with electric field gradients (10 atoms, 7×7×7 k-mesh): 21 s on 4 vCPUs (Intel Xeon)."]}}